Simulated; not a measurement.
{"property": "core-level binding energies and their shifts (XPS)", "surface": "bare 4H-SiC(11-20)", "species": "H2S (hydrogen sulfide), after a reaction on the surface. It is split into SH (bonded to the surface's Si) and H (bonded to the surface's C). Within the adsorbate 1 S–H bond opened.", "structure_from": "r²SCAN+rVV10 in our DFT code relaxed it, after a search with a learned potential. That search was for the whole adsorbate and met this product on the way, so other products may lie lower, and the barrier to it wasn't calculated. In that functional it lies at -3.09 eV from the clean slab and the free adsorbate.", "series": ["Core levels of the products of the adsorption of the hydrides of Si, P, S and Cl on bare 4H-SiC(11-20), changing the element", "Core levels of the products of the adsorption of H2S on the bare nonpolar faces of hexagonal semiconductors, changing the compound"], "slab": "The slab was cut from the bulk crystal, with 7 atomic layers and a bare, relaxed back. The lowest 3 are held. The best arrangements from annealing with the learned potential PET-MAD-S were at most 0.01 eV lower in DFT. Here its cell has 56 Si, 56 C, S and 2 H in all, on 1.07 nm², which makes 0.93 of the added species per nm².", "definition": "A binding energy is the energy that takes one electron out of that atom's core shell, with the other electrons relaxed and the nuclei held, as in the main line of an X-ray photoelectron spectrum (XPS). It counts from the clean face's vacuum level, with the substrate's own lines held where they are on the clean face, as spectra are aligned in practice. A measured spectrum counts from the sample's Fermi level, and so lies several eV lower, so it's the distances between the lines here, the substrate's included, that compare with one. A shift is this line less the other, so that a positive one is a higher binding energy. Its initial-state part is the change in the depth of the shell's Kohn–Sham level without a hole, and its final-state part is the rest, which is negative where the hole is better screened. Satellites, multiplets and vibrations are left out.", "method": "Plane-wave PAW DFT in VASP 6.6.1, in r²SCAN, HSE06 and PBEsol, all on that one structure, with a cutoff of 450 eV, real-space projectors, Gaussian smearing of 0.05 eV, a shifted 2×2 mesh, and the Coulomb kernel cut off across the vacuum. The PAW files are Si_GW, C, S_GW and H. Each energy is the difference of two self-consistent total energies, with and without the hole (ΔSCF). The hole is spherical and has no spin, and the rest of the core is frozen. The runs have no spin. The electron leaves the slab. Our own classical correction turns the thin slab, with a hole in every cell, into a thick solid with one hole. It treats the hole as a charge in a layered dielectric (after Komsa and Pasquarello, Phys. Rev. Lett. 110, 095505, 2013), whose permittivity is the slab's own answer to a field in r²SCAN. With a hole the bands' fillings are held, with few or no empty bands, so VASP's warnings of too few bands and of their order are expected. The energy is minimised until a step gains under 3 meV, or for at most 16 steps (twice, if those still gain over 30), in PBEsol from the ground state's orbitals, and then in each other functional from the last one's. That aims at the state which grows out of the ground state, though where the hole pulls an empty level down, electrons can drift into it. HSE06 took one point of that mesh, plus r²SCAN's change from there to the whole mesh. Charges are Bader's, from critic2, and count the hole's own. They're only a rough guide to a shift, since a hole makes its atom's basin swell, and the border between two atoms of one element moves easily. So a species' gain of Bader electrons overstates what the hole draws from the slab, most of all where its atom is bonded to the surface. A bond here is a distance within about 0.4 Å of the sum of two covalent radii.", "scale": "The calculation gives only differences, so each functional is made to match one measured line of each element, which no shift depends on: S 2p3/2 at 170.2 eV in H2S gas (as given by Jolly, 1980); Si 2p3/2 at 107.1 eV in SiH4 gas (our estimate from the 107.3 eV that Ozaki et al., 2016 give for Si 2p, which we take for the doublet's centre); C 1s at 290.84 eV in CH4 gas (as given by Wang and Chong, 2025).", "known_errors": "Our lab check was on bare and ended faces of Si, Ge, diamond and SiC, small organic molecules on Si and Ge, and bare III–V faces. r²SCAN missed 31 measured shifts between two lines of one element in one sample by 0.12 eV on average, or 25% of their mean size (HSE06 by 0.12 eV and PBEsol by 0.14 eV), and by 0.6 at most, and had the right sign in 24 of the 25 of 0.2 eV or more. It missed 6 distances between lines of unlike elements by 0.17 eV on average, or 0.06% (HSE06 by 0.16 eV and PBEsol by 0.24 eV), and by 0.3 at most. In a change of those from one species or surface to another it missed by 0.23 eV, or 25% of the changes' mean size. That met our own marks. It had no case like this one, with such a species on this sort of substrate, so these values' errors may be larger. On the molecules by which we chose the PAW files, r²SCAN's shifts differed on average from those of all-electron PySCF, whose whole core relaxes, by 0.29 eV for S (6%; 6 molecules; 0.05 eV in the final-state part alone), 0.18 eV for Si (7%; 6 molecules; 0.11 eV in the final-state part alone) and 0.05 eV for C (1%; 10 molecules; 0.03 eV in the final-state part alone). In tests on a few insulators and semiconductors, a line moved by 0.03 eV on average and 0.16 at most with the holes twice as far apart, at the same coverage (21 holes, in PBEsol); by 0.03 eV on average and 0.10 at most with a thicker slab (9 holes, in PBEsol); by 0.01 eV on average and 0.08 at most with a finer k-mesh (15 holes, in PBEsol); by 0.03 eV on average and 0.13 at most with a cutoff of 600 eV and exact projectors (9 holes, in r²SCAN). Between our thin slabs of one compound, the distance of the substrate's own lines from each other varies by up to about 0.4 eV (0.7 in SrTiO₃). No shift of a surface species from a free molecule was checked against measurements, and such a one also has the error of the face's vacuum level. The lines are for this coverage, and include the field of the species in the other cells. In three PBEsol tests outside metals, a quarter of the coverage moved a line by 0.14 to 0.37 eV, or 14 to 27% of the species' change to the vacuum level. A line also depends on its structure: bonds 0.02 Å shorter moved one molecule's Hf 4f by 0.22 eV.", "substrate": {"about": "Its own lines are of a hole on one atom near the clean slab's middle, which is only 5 Å under its outermost atoms, moved by their initial-state shifts to the mean of that element's atoms there.", "binding_energy_eV": {"Si 2p3/2": {"r²SCAN": 105.53, "HSE06": 105.56, "PBEsol": 105.57}, "C 1s": {"r²SCAN": 287.81, "HSE06": 287.9, "PBEsol": 288.1}}, "standard_deviation_of_those_atoms'_levels_in_r²SCAN_eV": {"Si": 0.1, "C": 0.08}, "electronic_permittivity_in_the_slab's_middle_in_r²SCAN": 7.4, "change_of_the_vacuum_level_from_the_clean_face's_in_r²SCAN_eV": 0.04}, "lines": [{"line": "S 2p3/2", "atom": "S1", "which_is": "S in SH, bonded to H, and to Si of the surface", "atoms_like_it_with_itself": 1, "bond_lengths_ang": {"H": [1.35], "surface Si": [2.14]}, "height_over_the_clean_face's_outermost_heavy_atom_ang": 2.0, "binding_energy_eV": {"r²SCAN": 167.12, "HSE06": 167.11, "PBEsol": 167.17}, "shifts": [{"from": "free H2S's S bonded to 2 H", "eV": {"r²SCAN": -3.08, "HSE06": -3.09, "PBEsol": -3.03}, "initial-state_part_in_r²SCAN_eV": -0.4, "final-state_part_in_r²SCAN_eV": -2.68}], "in_r²SCAN": {"bader_charge_without_and_with_the_hole_e": [-0.74, -0.44], "species'_gain_of_bader_electrons_with_the_hole": 0.33, "correction_for_the_hole's_images_already_included_eV": 3.11}}, {"line": "Si 2p3/2", "atom": "Si2", "which_is": "surface Si bonded to 3 C, and to S of the species", "atoms_like_it_with_itself": 1, "bond_lengths_ang": {"C": [1.82, 1.88, 1.92], "species S": [2.14]}, "height_over_the_clean_face's_outermost_heavy_atom_ang": 0.1, "binding_energy_eV": {"r²SCAN": 105.51, "HSE06": 105.53, "PBEsol": 105.54}, "shifts": [{"from": "the substrate's own line", "eV": {"r²SCAN": -0.02, "HSE06": -0.03, "PBEsol": -0.03}, "initial-state_part_in_r²SCAN_eV": -0.22, "final-state_part_in_r²SCAN_eV": 0.2}], "in_r²SCAN": {"bader_charge_without_and_with_the_hole_e": [2.75, 1.69], "correction_for_the_hole's_images_already_included_eV": 2.9}}, {"line": "C 1s", "atom": "C3", "which_is": "surface C bonded to H and 3 Si", "atoms_like_it_with_itself": 1, "bond_lengths_ang": {"H": [1.1], "Si": [1.83, 1.88, 1.91]}, "height_over_the_clean_face's_outermost_heavy_atom_ang": 0.0, "binding_energy_eV": {"r²SCAN": 288.55, "HSE06": 288.62, "PBEsol": 288.74}, "shifts": [{"from": "the substrate's own line", "eV": {"r²SCAN": 0.74, "HSE06": 0.73, "PBEsol": 0.64}, "initial-state_part_in_r²SCAN_eV": 0.38, "final-state_part_in_r²SCAN_eV": 0.36}], "in_r²SCAN": {"bader_charge_without_and_with_the_hole_e": [-2.1, -2.05], "correction_for_the_hole's_images_already_included_eV": 2.83}}], "agreement_of_the_functionals": {"shifts_whose_sign_they_agree_on": 2, "shifts_whose_sign_they_disagree_on": 0, "other_shifts_within_0.1_eV_of_zero_in_one_or_more": 1, "their_mean_span": "0.06 eV, or 4% of the shifts' mean size"}, "clean_face's_top_atoms'_binding_energies_in_r²SCAN_eV": ["C bonded to 3 Si, 0.0 Å deep: 287.25", "Si bonded to 3 C, 0.3 Å deep: 105.29", "Si bonded to 4 C, 1.5 Å deep: 105.42", "C bonded to 4 Si, 1.5 Å deep: 287.97"], "structure": {"about": "In Å, with z along the outward normal. The atoms with lines are numbered, and the rest of the species and the slab's nearest atoms follow.", "cell_ang": [[10.652, 0.0, 0.0], [0.0, 10.068, 0.0], [0.0, 0.0, 22.0]], "atoms": ["S1 0.00 0.00 0.00", "Si2 -0.91 -0.34 -1.90", "C3 -0.86 -2.22 -1.98", "H -0.06 1.34 -0.13", "H -1.36 -2.64 -1.10", "C -2.59 0.32 -2.07", "Si 0.78 -2.99 -2.23", "Si -1.75 -2.87 -3.53", "C 0.03 0.25 -3.47", "C -0.88 -7.25 -1.97", "Si -2.48 2.05 -2.22", "Si -3.50 -0.34 -3.49", "C 0.89 -4.72 -2.06", "C -3.49 -2.22 -3.53", "Si 0.03 -7.93 -3.45", "C -0.85 -2.25 -5.06", "C 1.82 -2.22 -3.52", "C -1.75 -4.75 -3.51", "Si 1.79 -0.33 -3.49", "Si -0.86 -0.35 -5.04", "Si -0.68 -5.53 -2.22", "C 2.77 0.34 -2.09"]}, "run_times": ["the ground state of a slab in VASP, in PBEsol and then r²SCAN, with its answer to a field (115 atoms): 919 s on 16 vCPUs (Intel Xeon).", "the ground state of a slab in VASP, in PBEsol and then r²SCAN and then HSE06 (115 atoms): 923 s on 16 vCPUs (AMD EPYC).", "a core hole of a slab in VASP, in PBEsol and then r²SCAN, 3 runs (115 atoms): 391 to 715 s each on 16 vCPUs (AMD EPYC).", "a core hole of a slab in VASP, in PBEsol and then r²SCAN and then HSE06, 3 runs (115 atoms): 547 to 781 s each on 16 vCPUs (AMD EPYC, Intel Xeon)."]}